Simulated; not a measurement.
{"formula": "KZn2(BO3)Cl2", "space_group": "R32", "property": "point defect", "of": {"defect": "interstitial H"}, "method": {"name": "r²SCAN supercell at one k-point, searched from several starting structures in PBEsol, corrected for its size, and set against HSE06's band edges", "program": "VASP 6.6.1, with our DFT code for the band edges and the permittivity, and pydefect 0.10.1 for the correction", "known_error": "Hydrogen's levels were 0.07 eV from measured ones on average in eight semiconductors, though in wide gaps it came out deep where a shallow state is also seen; formation energies were 0.5 eV off for Schottky and Frenkel pairs, nearly all in halides, and a like calculation of neutral oxygen vacancies was 0.8 eV off."}, "notes": ["Charges from +1 to −1 were calculated, in a supercell of 54 atoms whose images lie 9.9 Å apart. There, at one mean-value k-point, away from Γ, VASP relaxed ten defect structures with PBEsol, and then, with r²SCAN, the best at each charge that the defect held. A relaxation stops, often at its first step in the second functional, once it is predicted to gain under 4 meV more in the first or 8 meV in the second, and that gain is counted. One that runs out of steps may have up to 50 meV left. The size correction (after Kumagai and Oba) uses a static permittivity of 4.6 to 5.6 by axis.", "Only its likeliest places were calculated, so a lower one may have been missed. Only the nearest neighbours are listed, so longer bonds may be left out. HSE06 often makes so wide a gap too narrow, by a few tenths of an eV or, in the widest, by over 2 eV, so levels may lie further from one edge or both than is given, and one just inside the true gap may be missed. The edges' error also passes into the formation energies of charged states, and of those with a shallow or localised carrier.", "The remaining notes are on the crystal's structure and ground state.", "The gap in r²SCAN is typically 20 to 30% too narrow, by our tests."], "structure": {"cell": {"a": 4.948, "c": 26.383}, "sites": [["K", "3a", 0, 0, 0], ["Zn", "6c", 0, 0, 0.1944], ["B", "3b", 0, 0, 0.5], ["O", "9e", 0.2774, 0, 0.5], ["Cl", "6c", 0, 0, 0.2798]], "relaxed_in": "r²SCAN", "starting_structure": "a calculated one from the Materials Project"}, "values": {"host_band_gap_eV": 5.59, "stable_charges": [1, -1], "transition_levels": [{"charges": "+1/-1", "above_valence_band_eV": 3.7, "below_conduction_band_eV": 1.89}], "formation_energy_with_fermi_level_at_valence_band_top_eV": {"+1": -1.47, "0": 2.94, "-1": 5.93}, "formation_energy_with_fermi_level_in_mid_gap_eV": 1.32, "growth_for_these_energies": {"favours_the_defect": "most", "chemical_potentials_from_elements_at_0_K_eV": {"H": -0.71}, "in_equilibrium_with": ["H₂ gas at 1000 K and 1 bar"]}}, "ground_state": {"method": "r²SCAN", "program": "our DFT code", "energy_above_hull_meV_per_atom": 0, "magnetic_order": "none"}, "notes_on_the_results": {"notes": ["Aligned by the mean electrostatic potential, HSE06's valence-band top lies 0.91 eV below r²SCAN's, and its conduction-band bottom 0.34 eV above r²SCAN's, whose gap is 4.34 eV with the supercell's settings. Unless it is said below, a deep level stays put while those edges move, so its depth changes by that edge's shift.", "The level (+1/−1) takes more than one electron at once (negative U), and there the charge 0 lies 0.71 eV higher.", "At a charge of +1, it has 1 O at 0.98 Å. At a charge of −1, it has 1 B at 1.25 Å.", "H₂ is taken as no richer than at 1000 K and 1 bar, and all else is at 0 K. Steam and hydrogen's other gaseous compounds are counted only as solids at 0 K, so in a crystal that hydrogen reduces easily the true formation energy is higher. With the Fermi level less than 1.47 eV above the valence-band top its energy is below zero, so it would form until it had pushed the Fermi level back."]}, "run_times": {"this_property": ["Our DFT code, r²SCAN single point (9 atoms, 50 k-points): 5 s on 4 vCPUs (AMD EPYC).", "Our DFT code, HSE06 single point with band energies (9 atoms, 32 k-points, bands at 1 k-point): 23 s on 16 vCPUs (AMD EPYC).", "Our DFT code, r²SCAN single point with band energies (9 atoms, 108 k-points, bands at 4 k-points): 5 s on 4 vCPUs (AMD EPYC).", "Our DFT code, r²SCAN DFPT Γ-point phonons, permittivity and Born charges with their ground state (9 atoms, 50 k-points, further k-points of its own for the field's response): 16 s on 16 vCPUs (AMD EPYC).", "pydefect, finite-size charge corrections, 10 runs: 2 to 3 s each on 4 vCPUs (AMD EPYC), summing to 25 s.", "Its runs, timed or not, include those on the perfect crystal, and any on an element, but not those behind its hull of competing phases."]}}